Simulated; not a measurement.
{"series": "A molecule breaks one of a surface atom's bonds (the proton's relay: none; the surface: β-Si₃N₄(0001) with 6.0 NH₂ and 6.0 NH per nm²; the site: 1; the bond: to *NH (a back bond); the atom's end groups: Cl; the atom's bonds to the solid: 3)", "what_changes": "the etchant", "about": "These values are gathered from the members' own records, and the series may have further members that aren't given here. A pair of members is compared in the methods that have both. The methods disagree on it if two put it in opposite orders, each by more than any stated margin, and it's otherwise too close to tell if one is within that margin. Signs are counted likewise. A percentage is null where the mean size is within the margin. Agreement between methods doesn't show that they're right.", "quantities": [{"quantity": "the adsorption energy, in eV", "methods_and_checks": ["Plane-wave PAW DFT on slabs in VASP 6.6.1, with no zero-point terms. A learned potential proposed the structures, r²SCAN+rVV10 converged them, and any other method is a single point on those. Where 17 saddles from the same search were set against experiments, mostly for small molecules on silicon and metals, r²SCAN+rVV10's energy from the gas was off by 0.38 eV on average (70% of their mean size), and too low in 16. Against seven measured activation energies of eliminations from silanes, halodisilanes and germanes in the gas, r²SCAN+rVV10 with zero-point terms was off by 0.18 eV on average (8%), and missed our mark on the changes between like reactions (0.28 eV off, or about 100% of their mean size). On those molecules ωB97M-V (7%) and CCSD(T) (5%) met our marks. The highest step of one atom's removal didn't predict the measured activation energies of eight whole etches of Si and SiO₂, and missed our mark. Three of those, all by halogens or their atoms, had a stage for which no path to a stable product was found, and the other five were off by 0.8 eV on average (about 80%). These checks, and any counts of repeated searches, are from calculations in our DFT code, another code. The quickest 26 of 28 steps that were searched afresh in both codes had the same sort of outcome, though in one a search found only a part of the path. Their r²SCAN+rVV10 barriers and other energies differed by a mean 0.018 eV (under 2%), and by at most 0.05 eV but for two reaction energies (0.13 and 0.28 eV), whose searches probably found different products. The other 2 weren't compared. RPBE has no dispersion term, so can put a state that dispersion binds, as it does a large adsorbed molecule, far too high. The methods' agreement is therefore also counted without it. A value “on a cluster” is a hybrid's on the slab, corrected to the named method on a cluster that is cut from it, and so isn't independent of that hybrid's."], "members": [{"member": "HF", "note": "Its own record lists a doubt. The bond may stay as a dative one, so this is an addition across it.", "r²SCAN+rVV10": -0.82, "CCSD(T) on a cluster": -0.75, "HSE06-D3(BJ)": -0.75, "rev-vdW-DF2": -0.77, "RPBE": -0.47, "ωB97M-V on a cluster": -0.77}, {"member": "H₂O", "note": "Its own record lists a doubt. The bond may stay as a dative one, so this is an addition across it.", "r²SCAN+rVV10": -0.55, "HSE06-D3(BJ)": -0.48, "rev-vdW-DF2": -0.46, "RPBE": -0.05}], "agreement": {"margin": 0.03, "all methods but CCSD(T) on a cluster and RPBE and ωB97M-V on a cluster": {"on_each_member's_sign": {"agree": 2, "disagree": 0}, "on_each_pair's_order": {"agree": 1, "disagree": 0}}, "all methods": {"on_each_member's_sign": {"agree": 2, "disagree": 0}, "on_each_pair's_order": {"agree": 1, "disagree": 0}}, "HSE06-D3(BJ) against r²SCAN+rVV10": {"on_each_member's_sign": {"agree": 2, "disagree": 0}, "on_each_pair's_order": {"agree": 1, "disagree": 0}, "mean_difference": 0.07, "mean_absolute_difference_as_percent_of_the_mean_size": 10.2, "mean_absolute_difference_in_changes_between_members_as_percent_of_their_mean_size": 0.0}, "rev-vdW-DF2 against r²SCAN+rVV10": {"on_each_member's_sign": {"agree": 2, "disagree": 0}, "on_each_pair's_order": {"agree": 1, "disagree": 0}, "mean_difference": 0.07, "mean_absolute_difference_as_percent_of_the_mean_size": 10.2, "mean_absolute_difference_in_changes_between_members_as_percent_of_their_mean_size": 14.8}, "RPBE against r²SCAN+rVV10": {"on_each_member's_sign": {"agree": 2, "disagree": 0}, "on_each_pair's_order": {"agree": 1, "disagree": 0}, "mean_difference": 0.425, "mean_absolute_difference_as_percent_of_the_mean_size": 62.0, "mean_absolute_difference_in_changes_between_members_as_percent_of_their_mean_size": 55.6}}}, {"quantity": "the reaction energy, in eV", "methods_and_checks": ["Plane-wave PAW DFT on slabs in VASP 6.6.1, with no zero-point terms. A learned potential proposed the structures, r²SCAN+rVV10 converged them, and any other method is a single point on those. Where 17 saddles from the same search were set against experiments, mostly for small molecules on silicon and metals, r²SCAN+rVV10's energy from the gas was off by 0.38 eV on average (70% of their mean size), and too low in 16. Against seven measured activation energies of eliminations from silanes, halodisilanes and germanes in the gas, r²SCAN+rVV10 with zero-point terms was off by 0.18 eV on average (8%), and missed our mark on the changes between like reactions (0.28 eV off, or about 100% of their mean size). On those molecules ωB97M-V (7%) and CCSD(T) (5%) met our marks. The highest step of one atom's removal didn't predict the measured activation energies of eight whole etches of Si and SiO₂, and missed our mark. Three of those, all by halogens or their atoms, had a stage for which no path to a stable product was found, and the other five were off by 0.8 eV on average (about 80%). These checks, and any counts of repeated searches, are from calculations in our DFT code, another code. The quickest 26 of 28 steps that were searched afresh in both codes had the same sort of outcome, though in one a search found only a part of the path. Their r²SCAN+rVV10 barriers and other energies differed by a mean 0.018 eV (under 2%), and by at most 0.05 eV but for two reaction energies (0.13 and 0.28 eV), whose searches probably found different products. The other 2 weren't compared. RPBE has no dispersion term, so can put a state that dispersion binds, as it does a large adsorbed molecule, far too high. The methods' agreement is therefore also counted without it. A value “on a cluster” is a hybrid's on the slab, corrected to the named method on a cluster that is cut from it, and so isn't independent of that hybrid's."], "members": [{"member": "HF", "note": "Its own record lists a doubt. The bond may stay as a dative one, so this is an addition across it. It's to the lowest product found. The path's own is +0.17 eV in r²SCAN+rVV10.", "r²SCAN+rVV10": 0.12, "HSE06-D3(BJ)": 0.3, "rev-vdW-DF2": 0.17, "RPBE": 0.72}, {"member": "H₂O", "note": "Its own record lists a doubt. The bond may stay as a dative one, so this is an addition across it. It's to the lowest product found.", "r²SCAN+rVV10": 0.96, "HSE06-D3(BJ)": 1.09, "rev-vdW-DF2": 0.98, "RPBE": 1.68}], "agreement": {"margin": 0.03, "all methods but RPBE": {"on_each_member's_sign": {"agree": 2, "disagree": 0}, "on_each_pair's_order": {"agree": 1, "disagree": 0}}, "all methods": {"on_each_member's_sign": {"agree": 2, "disagree": 0}, "on_each_pair's_order": {"agree": 1, "disagree": 0}}, "HSE06-D3(BJ) against r²SCAN+rVV10": {"on_each_member's_sign": {"agree": 2, "disagree": 0}, "on_each_pair's_order": {"agree": 1, "disagree": 0}, "mean_difference": 0.155, "mean_absolute_difference_as_percent_of_the_mean_size": 28.7, "mean_absolute_difference_in_changes_between_members_as_percent_of_their_mean_size": 6.0}, "rev-vdW-DF2 against r²SCAN+rVV10": {"on_each_member's_sign": {"agree": 2, "disagree": 0}, "on_each_pair's_order": {"agree": 1, "disagree": 0}, "mean_difference": 0.035, "mean_absolute_difference_as_percent_of_the_mean_size": 6.5, "mean_absolute_difference_in_changes_between_members_as_percent_of_their_mean_size": 3.6}, "RPBE against r²SCAN+rVV10": {"on_each_member's_sign": {"agree": 2, "disagree": 0}, "on_each_pair's_order": {"agree": 1, "disagree": 0}, "mean_difference": 0.66, "mean_absolute_difference_as_percent_of_the_mean_size": 122.2, "mean_absolute_difference_in_changes_between_members_as_percent_of_their_mean_size": 14.3}}}]}